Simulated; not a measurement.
{"formula": "TlInP2Se6", "space_group": "P-1", "property": "the gap in a hybrid made for molecules, with unscreened exchange at long range", "method": {"name": "a long-range corrected hybrid, starting from the crystal as relaxed in r²SCAN+rVV10", "program": "dft", "settings": {"hybrid": "CAM-B3LYP"}, "run_in": "CAM-B3LYP", "as_run": ["The DFT code calculated the crystal as relaxed in r²SCAN+rVV10, with no atom moved, in CAM-B3LYP, which has 19% exact exchange at short range and 65% at long range, with parameters fitted to molecules."], "in_general": "CAM-B3LYP (Yanai et al., 2004) and LC-ωPBE (Vydrov and Scuseria, 2006) lack a crystal's screening. Spin–orbit coupling and zero-point motion are left out. Allowing for those, in our tests CAM-B3LYP's gaps were 1 to 3 eV too wide in semiconductors and main-group oxides, and LC-ωPBE's 4 to 5, reaching 5 and 7 with partly filled d shells. CAM-B3LYP was within about 1 eV in alkali halides and alkaline-earth fluorides. The DFT code gives the levels and the moments. Our own scripts find the band edges, taking levels between the k-mesh's points from a like hybrid of shorter range.", "caveats": ["Spin–orbit coupling, which is left out, may narrow this gap. In our tests on 202 insulators with thallium, pooled over methods from PBE and r²SCAN to hybrids and G₀W₀, it took 0.15 eV off the gap in the median, and up to 1.0."]}, "notes": ["The DFT code calculated the crystal as relaxed in r²SCAN+rVV10, with no atom moved, in CAM-B3LYP, which has 19% exact exchange at short range and 65% at long range, with parameters fitted to molecules."], "structure": {"cell": {"a": 6.47, "b": 7.585, "c": 12.169, "alpha": 100.61, "beta": 93.65, "gamma": 113.3}, "sites": [["Tl", "2i", 0.185, 0.3244, 0.0385], ["In", "2i", 0.293, 0.0689, 0.5919], ["P", "2i", 0.0689, 0.6562, 0.2958], ["P", "2i", 0.1996, 0.9485, 0.2458], ["Se", "2i", 0.0545, 0.2848, 0.5383], ["Se", "2i", 0.0944, 0.9788, 0.7758], ["Se", "2i", 0.2003, 0.5556, 0.8321], ["Se", "2i", 0.3292, 0.9146, 0.0897], ["Se", "2i", 0.3585, 0.5775, 0.3152], ["Se", "2i", 0.4685, 0.1587, 0.3898]], "relaxed_in": "r²SCAN+rVV10", "starting_structure": "a measured one from the Crystallography Open Database"}, "values": {"band_gap_by_CAM-B3LYP_in_eV": 4.64}, "notes_on_the_results": {"notes": ["Band gap (CAM-B3LYP): 4.64 eV, indirect, from the zone-boundary point k = (0, 0.5, 0) to a point near k = (0, −0.09, 0.4). The least direct gap is 4.85 eV, at the zone-boundary point k = (0, 0.5, 0). Spin–orbit coupling, which is left out, may narrow this gap. In our tests on 202 insulators with thallium, pooled over methods from PBE and r²SCAN to hybrids and G₀W₀, it took 0.15 eV off the gap in the median, and up to 1.0. r²SCAN+rVV10's own gap is 1.77 eV, from a point near k = (0.43, −0.39, 0.52) to a point near k = (0, −0.09, 0.4), and its least direct gap is 1.86 eV. Here k is in the reciprocal axes of the conventional cell."]}, "run_times": {"this_calculation": ["CAM-B3LYP single point (20 atoms, 18 k-points): 2.5 min on 32 vCPUs (AMD EPYC).", "The DFT code, double-range-separated hybrid single point with band energies (20 atoms, 18 k-points, bands at 14 k-points): 6.0 min on 32 vCPUs (AMD EPYC).", "Together these used 4.5 vCPU-hours."]}}